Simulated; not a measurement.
{"formula": "Nb3Ru4Ga", "space_group": "R-3m", "property": "plasma frequency and Fermi velocity", "method": {"name": "r²SCAN", "program": "The DFT code and BoltzTraP2 26.3.1", "known_error": "In our tests on 28 metals, its plasma frequencies missed the measured ones by 13% in the median and were mostly too high, most of all in the magnets Fe and FeSn, at 1.7 and 2.6 times the measured."}, "notes": ["BoltzTraP2 interpolated the bands from 1248 irreducible k-points. The sums over the Fermi surface are at 300 K, without spin–orbit coupling. The plasma frequency is Drude's, unscreened. All electrons are taken to have one mean free path λ, which isn't calculated. Correlations that make electrons heavier are left out.", "These are the figures of the magnetic order that is given, and can change much with that order."], "caution": "The crystal's structure or ground state is in some doubt; see the notes after the results.", "values": {"plasma_frequency_eV": 2.41, "rms_fermi_velocity_1e5_m_per_s": 2.13, "resistivity_times_mean_free_path_1e-16_ohm_m2": 20.8, "lowest_plasma_frequency_eV": 1.81, "highest_plasma_frequency_eV": 2.66, "resistivity_times_mean_free_path_along_best_axis_1e-16_ohm_m2": 18.0, "resistivity_times_mean_free_path_along_worst_axis_1e-16_ohm_m2": 30.4, "spin_polarisation_of_current_percent": 24}, "structure": {"cell": {"a": 4.384, "c": 21.855}, "sites": [["Nb", "3a", 0, 0, 0], ["Nb", "6c", 0, 0, 0.248], ["Ru", "6c", 0, 0, 0.1259], ["Ru", "6c", 0, 0, 0.378], ["Ga", "3b", 0, 0, 0.5]], "relaxed_in": "r²SCAN", "starting_structure": "a calculated one from the Alexandria database"}, "ground_state": {"method": "r²SCAN", "program": "dft", "energy_above_hull_meV_per_atom": 55, "magnetic_order": "ferromagnetic", "kind_of_order_is_decided_in_this_method": false}, "notes_on_the_results": {"notes": ["The plasma frequency is 2.66 eV in the ab plane and 1.81 along c, with a root mean square of 2.41.", "The resistivity times λ is 18.0 × 10⁻¹⁶ Ω m² in the ab plane and 30.4 along c, with a harmonic mean of 20.8.", "The mean plasma frequency is 1.90 eV for the majority spin and 1.49 eV for the minority spin, which add in squares. In these sums the two spins have 0.59 and 0.16 states per eV and atom, with root-mean-square velocities of 1.89 and 2.87 × 10⁵ m/s. With one relaxation time, the current's spin polarisation is 24%, in favour of the majority spin.", "The remaining notes are on the crystal's structure and ground state.", "The magnetic order is undecided, since the lowest states are too close to rank with confidence. DFT often gives a metal weak moments that the real one lacks, so this one's may not be real."]}, "run_times": {"this_property": ["r²SCAN single point with band energies, 8 runs (8 atoms, 864 k-points, spin-polarised): from 16 s (bands at 88 k-points) to 27 s (bands at 624 k-points) on 16 vCPUs (AMD EPYC), summing to 3.0 min.", "BoltzTraP2, band interpolation and Boltzmann transport, 4 runs (8 atoms, 12 bands): from 5 s (88 irreducible k-points) to 11 s (1,248 irreducible k-points) on 4 vCPUs (AMD EPYC), summing to 30 s.", "Together these used 51 vCPU-minutes."]}}